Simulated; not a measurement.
{"material": "amorphous Zr₅₇Al₂₇Y₁₆ oxynitride with 10% N", "nominal_atomic_percent": {"Al": 10.0, "N": 6.3, "O": 56.67, "Y": 5.93, "Zr": 21.11}, "how_its_cells_were_made": "The learned potential PET-MAD-S 1.6 cooled 6 melts of about 101 atoms (starting temperature 3300 to 4100 K) at 72 to 91 K/ps, with its pressure corrected to DFT's, to 45% of their starting temperature, and then to 300 K in a few ps. VASP, in r²SCAN+rVV10 without spin, then relaxed each glass's atoms and volume at 0 K. Springs kept the hot anions from pairing. So fast a quench leaves more disorder than a real glass has, and the composition may really crystallise or unmix.", "cell": "Number 3 of 6. One cell's values scatter about the glass's.", "atoms_in_the_cell": {"Al": 11, "N": 7, "O": 59, "Y": 6, "Zr": 22}, "structure": {"method": "A learned potential's quench, last relaxed in r²SCAN+rVV10 by our DFT code.", "cubic_cell_side_angstrom": 10.92, "positions_angstrom": {"Al": [[4.09, 8.97, 0.45], [4.02, 4.26, 7.51], [2.08, 2.21, 9.7], [0.91, 4.24, 0.37], [4.58, 3.97, 4.45], [7.63, 1.18, 10.24], [3.09, 6.91, 5.89], [1.81, 4.69, 3.53], [1.12, 4.55, 8.53], [6.2, 6.05, 10.83], [0.87, 7.26, 2.35]], "N": [[10.19, 5.03, 0.66], [7.08, 0.9, 2.94], [0.99, 3.5, 2.08], [8.03, 4.66, 2.6], [5.01, 4.9, 0.61], [7.02, 2.74, 0.03], [8.7, 4.02, 8.3]], "O": [[4.16, 8.03, 4.98], [0.49, 2.29, 6.65], [3.97, 0.23, 3.98], [5.2, 5.61, 4.23], [0.43, 3.3, 9.69], [5.97, 9.31, 3.56], [1.96, 5.88, 2.18], [1.6, 1.27, 0.33], [6.49, 0.97, 8.91], [6.5, 6.14, 9.04], [9.19, 1.7, 9.66], [4.23, 9.14, 7.62], [6.87, 7.43, 6.77], [3.85, 0.63, 7.17], [9.23, 7.76, 0.1], [9.81, 10.32, 7.69], [1.55, 1.26, 3.6], [9.34, 7.35, 8.3], [6.74, 4.45, 6.48], [9.35, 8.3, 5.61], [2.98, 10.14, 1.67], [2.25, 5.82, 4.84], [4.72, 1.98, 1.61], [1.14, 8.32, 3.72], [5.48, 10.07, 0.57], [0.25, 4.31, 4.5], [2.56, 3.59, 8.29], [3.78, 1.55, 9.78], [7.37, 7.03, 3.76], [8.56, 9.08, 2.25], [1.32, 0.75, 8.77], [4.02, 6.06, 7.25], [9.26, 10.83, 4.16], [0.23, 5.13, 7.18], [7.29, 10.07, 5.81], [3.18, 9.78, 10.0], [1.11, 7.96, 0.73], [1.36, 5.76, 9.85], [8.97, 5.54, 5.73], [9.17, 2.26, 1.8], [4.68, 7.56, 10.22], [6.13, 3.31, 3.96], [8.83, 3.05, 4.49], [5.27, 3.62, 8.6], [8.25, 10.84, 0.32], [0.59, 9.09, 9.43], [1.71, 7.7, 6.69], [3.98, 3.44, 5.99], [6.8, 9.11, 8.79], [7.83, 5.37, 10.9], [8.8, 1.92, 6.78], [2.67, 3.61, 0.08], [3.17, 3.51, 3.53], [6.65, 7.22, 1.23], [1.96, 10.45, 5.6], [3.99, 7.76, 1.78], [10.29, 6.51, 2.99], [0.26, 10.42, 1.88], [6.27, 1.55, 6.12]], "Y": [[1.94, 9.61, 7.64], [4.95, 10.08, 5.63], [2.45, 1.74, 5.7], [7.37, 8.94, 0.05], [0.11, 6.74, 5.4], [3.2, 6.09, 0.4]], "Zr": [[7.03, 2.86, 2.13], [10.8, 7.33, 9.98], [6.9, 2.76, 7.59], [2.45, 2.16, 2.0], [10.02, 3.88, 2.78], [8.09, 8.94, 4.18], [7.29, 5.06, 4.51], [9.99, 3.67, 6.18], [1.9, 10.17, 3.57], [8.65, 6.42, 1.65], [7.85, 1.24, 4.96], [4.65, 0.03, 8.87], [5.36, 7.53, 8.14], [10.36, 1.21, 8.13], [9.27, 0.13, 2.13], [4.94, 3.14, 10.64], [8.37, 9.0, 7.33], [1.39, 10.18, 0.15], [5.27, 7.4, 3.26], [5.27, 0.13, 2.4], [8.06, 5.83, 7.66], [8.95, 3.79, 10.37]]}}, "density": {"method": "The volume that VASP's r²SCAN+rVV10 gave after the learned potential's quench.", "known_error": "It was 4% from the measured density (root mean square) in 45 oxide glasses and dense films.", "g_per_cm3": 4.95}, "thermal_conductivity": {"method": "Calculated by the harmonic theory of Allen and Feldman, in r²SCAN+rVV10 without spin, by our plane-wave PAW DFT code. That relaxed the cell's atoms again at its volume, to 0.003 eV/Å, and found its force constants by perturbation theory, at 500 eV and Γ. They were interpolated to 4×4×4 wavevectors, with the long-ranged forces of the Born charges. A mode's diffusivity sums its couplings to the others by the heat flux, and we gave that sum's delta function a Gaussian's standard deviation of 1.1 meV, which is four spacings of the lower half of the modes. The modes have Bose–Einstein statistics, and the structure is frozen at every temperature. Anharmonicity, the long free paths of sound waves, any electrons' heat and a film's interfaces are left out.", "known_error": "It usually reads low, and it failed its check on films. For about 55 bulk oxide glasses at room temperature, it gave a median 0.8 of the measured value, and 0.65 to 1.1 for eight in ten. About a quarter of those were measured as diffusivities, which we multiplied by our own heat capacities. For 19 oxide and nitride films the median was 0.8 too, but that range was 0.5 to 1.6, and it predicted the changes between one laboratory's films no better than assuming none. In–Zn and In–Ga–Zn oxides read 0.45 to 0.75, and no oxide of Hf or Zr could be checked. Other temperatures are nearly unchecked, and the cold values can be much lower still, as Si₃N₄'s was at 100 K.", "cautions": ["Some of these results are doubtful; see the notes after them."], "at_300_k_w_per_m_k": 1.02, "along_x_y_and_z_at_300_k_w_per_m_k": [0.932, 1.06, 1.06], "by_temperature_w_per_m_k": {"100 K": 0.494, "150 K": 0.697, "200 K": 0.843, "250 K": 0.945, "300 K": 1.02, "400 K": 1.11, "500 K": 1.16, "600 K": 1.19}, "notes_on_the_results": {"cautions": ["In this cell, some interpolated modes away from Γ are imaginary, and are left out."]}}, "dielectric_response": {"method": "Perturbation theory in r²SCAN+rVV10 by our DFT code, on a shifted 2×2×2 mesh, with the ions' part from the harmonic modes at Γ. One soft mode can dominate that part in a cell.", "known_error": "These weren't themselves checked against measurements. In 356 oxide cells both constants were a median 2% above those of a method in VASP, whose static constant erred by about 25% against measured oxides. That one was 1.6 to 1.8 times too high for five of nine films with much La or Zr, and only 0.4 to 0.6 of the four highest measured constants, those of Nb₂O₅, SrTa₂O₆, LaLuO₃ and a bismuth borate.", "electronic_dielectric_constant": 4.43, "static_dielectric_constant": 21.9, "mean_born_charges_e": {"Al": 2.96, "N": -3.06, "O": -2.43, "Y": 4.01, "Zr": 4.92}}, "run_times": ["r²SCAN+rVV10 relaxation, perturbation theory with a field and Allen–Feldman sums in our DFT code (105 atoms): 690 s on 16 vCPUs (AMD EPYC)."]}